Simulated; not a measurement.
{"formula": "BaZn2(BO3)2", "space_group": "P2_12_12_1", "property": "surface energy and band edges", "of": {"face": "(0 1 1)", "termination": "Zn, with BO4 at 0.19 Å beneath it as cut"}, "method": {"name": "r²SCAN on a slab, with HSE06 for the band edges that are marked so", "program": "dft", "known_error": "In our tests on ten faces, ionisation energies were on average 0.4 eV off in HSE06 and 0.8 in r²SCAN, and up to 1.1 and 1.7 too low (MgO), and seven faces' affinities 0.3 and 0.4 eV off on average, and up to 0.9 and 1.2; the surface energy is untested."}, "notes": ["The band edges are the crystal's own, and leave out the face's states in the gap.", "The slab is bare and stoichiometric. A learned potential (PET-OMat) chose its cut and starting positions, from which r²SCAN relaxed it, with its middle held. A reconstruction may have been missed.", "The remaining notes are on the crystal's structure and ground state.", "The gap in r²SCAN is typically 20 to 30% too narrow, by our tests."], "caution": "Some of these results are doubtful; see the notes after them.", "values": {"surface_energy_J_per_m2": 1.11, "ionisation_energy_eV": 6.24, "electron_affinity_eV": 2.29, "ionisation_energy_hse06_eV": 7.06, "electron_affinity_hse06_eV": 1.85, "gap_at_face_eV": 2.74, "filled_surface_states_above_valence_top_eV": 1.03, "empty_surface_states_below_conduction_bottom_eV": 0.18, "tensile_surface_stress_averaged_over_directions_N_per_m": -0.9, "outer_atoms_move_out_from_slab_middle_A": {"Zn": -0.66}}, "structure": {"cell": {"a": 4.922, "b": 9.307, "c": 12.131}, "sites": [["Ba", "4a", 0.0306, 0.1047, 0.271], ["Zn", "4a", 0.0473, 0.1302, 0.6052], ["Zn", "4a", 0.0497, 0.3417, 0.0314], ["B", "4a", 0.0303, 0.166, 0.8337], ["B", "4a", 0.0598, 0.4105, 0.5067], ["O", "4a", 0.0372, 0.8342, 0.9054], ["O", "4a", 0.0867, 0.9386, 0.0861], ["O", "4a", 0.0997, 0.5932, 0.748], ["O", "4a", 0.1219, 0.7495, 0.5926], ["O", "4a", 0.1692, 0.5394, 0.0128], ["O", "4a", 0.1922, 0.8335, 0.3425]], "relaxed_in": "r²SCAN", "starting_structure": "a measured one from the Crystallography Open Database", "slab": {"atoms": 132, "thickness_A": 22.2, "surface_cell": {"a": 4.92, "b": 15.29, "gamma": 90.0}}}, "ground_state": {"method": "r²SCAN", "program": "dft", "energy_above_hull_meV_per_atom": 5, "magnetic_order": "none"}, "notes_on_the_results": {"notes": ["The surface stress isn't converged with thickness: a thinner slab gives -0.5 N/m.", "The cut breaks 8.0 Ba–O (2.74 to 2.82 Å) and 8.0 Zn–O (1.93 to 1.97 Å) bonds per nm², besides 2.7 Ba–O (3.36 Å) contacts, for the two new faces together.", "Another cut of this face, which the learned potential puts about as low or lower, wasn't calculated to the end or failed a check."]}, "run_times": {"this_property": ["The learned potential PET-OMat, first guess at the structure, which DFT may not use (44 atoms): 14 s on 4 vCPUs (AMD EPYC).", "The learned potential PET-OMat, screening and relaxations of candidate slabs, 4 runs: from 4.0 min (at most 128 atoms, 1 face) to 34 min (at most 200 atoms, 12 faces) on 16 vCPUs (AMD EPYC), summing to 50 min.", "r²SCAN relaxation in a fixed cell, 5 runs (8 k-points, cell with vacuum): from 48 s (44 atoms, 8 steps) to 3.1 min (132 atoms, 8 steps) on 16 vCPUs (Intel Xeon), summing to 9.1 min.", "r²SCAN single point, 10 runs: from 15 s (88 atoms, 3 k-points, cell with vacuum) to 12 min (132 atoms, 44 k-points, cell with vacuum) on 16 vCPUs, summing to 24 min.", "r²SCAN single point, 3 runs (44 atoms): from 39 s to 72 s (both of those: 30 k-points) on 4 vCPUs (Intel Xeon), summing to 3.0 min.", "r²SCAN single point with band energies, 2 runs (bands at 18 k-points, cell with vacuum): 2.4 min (88 atoms, 15 k-points) and 5.9 min (132 atoms, 10 k-points) on 16 vCPUs (Intel Xeon).", "r²SCAN single point with band energies, 2 runs (44 atoms, bands at 1 k-point): 33 s (8 k-points) and 34 s (20 k-points) on 4 vCPUs (Intel Xeon).", "HSE06 single point with band energies (44 atoms, 8 k-points, bands at 1 k-point): 56 s on 16 vCPUs (Intel Xeon).", "HSE06 single point, 2 runs (cell with vacuum): 83 s (44 atoms, 6 k-points) and 1.8 min (88 atoms, 3 k-points) on 16 vCPUs (Intel Xeon).", "Together these used 26 vCPU-hours.", "These runs were for 4 cuts of its faces together."]}}